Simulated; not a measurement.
{"formula": "LiTlUSe3", "space_group": "Cmcm", "property": "band gap", "method": {"name": "HSE06, without phonons or spin–orbit coupling", "program": "dft", "known_error": "We have no test on such magnets, and in our tests on four magnetic dioxides of actinides HSE06 missed the measured gap by 0.3 eV on average."}, "notes": ["Whether the gap is direct is judged in the zone of the magnetic cell, which is twice as large as the crystal's primitive cell and folds its bands.", "Spin–orbit coupling, which is left out, splits a partly filled f shell, and may change this gap markedly.", "The remaining notes are on the crystal's structure and ground state.", "A partly filled 5f shell has several states in r²SCAN, and a calculation can end in one that is up to 0.1 eV per atom above the lowest, with another gap and another ranking of the magnetic orders.", "The ground state's moments on uranium are the spins alone, without the orbital moments that spin–orbit coupling brings. The real moments on uranium, and their order, may be quite different, or they may vanish.", "r²SCAN puts the filled 5f levels of uranium too high and the empty ones too low, so the real gap may be much wider than r²SCAN's.", "r²SCAN+rVV10 can choose the wrong magnetic order, or give one to a crystal that really has none."], "caution": "The crystal's structure or ground state is in some doubt; see the notes after the results.", "structure": {"cell": {"a": 4.239, "b": 13.754, "c": 10.988}, "sites": [["Li", "4c", 0, 0.456, 0.25], ["Tl", "4c", 0, 0.7378, 0.25], ["U", "4a", 0, 0, 0], ["Se", "4c", 0, 0.0585, 0.25], ["Se", "8f", 0, 0.3684, 0.0494]], "relaxed_in": "r²SCAN+rVV10", "starting_structure": "a calculated one from the Open Quantum Materials Database"}, "values": {"band_gap_eV": 2.14, "gap_type": "indirect", "least_direct_gap_eV": 2.17, "band_gap_with_spin_orbit_eV": null}, "ground_state": {"method": "r²SCAN+rVV10", "program": "dft", "energy_above_hull_meV_per_atom": 16, "band_gap_eV": 0.7, "band_gap_with_spin_orbit_eV": 0.58, "magnetic_order": "antiferromagnetic"}, "notes_on_the_results": {"notes": ["HSE06 with spin–orbit coupling isn't set up here for magnets. The change that the coupling makes in r²SCAN+rVV10 would leave a gap of 2.01 eV, but what it does to this partly filled shell there needn't hold in HSE06.", "The remaining notes are on the crystal's structure and ground state.", "In its magnetic order, a distortion shifts atoms by up to 0.02 Å, which is averaged out in the structure that is given.", "The ground state's band edges weren't searched for again with spin–orbit coupling, so its gap with that may be too wide."]}, "run_times": {"this_property": ["HSE06 single point with band energies, with its SCF unconverged, 2 runs (24 atoms, 12 k-points, bands at 7 k-points, spin-polarised): 3.0 to 4.8 min each on 32 vCPUs (Intel Xeon).", "PBEsol+U single point, 2 runs (24 atoms, 4 k-points, spin-polarised): 17 s to 8.6 min each on 4 vCPUs (Intel Xeon).", "PBEsol+U search for the lowest filling of the orbitals (24 atoms, 4 k-points, spin-polarised, light settings): 8.1 min on 4 vCPUs (Intel Xeon).", "HSE06 single point with band energies (24 atoms, 12 k-points, bands at 7 k-points, spin-polarised): 85 min on 32 vCPUs (Intel Xeon).", "Together these used 50 vCPU-hours."]}}